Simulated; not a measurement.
{"formula": "Tl8Pb", "space_group": "I4/mmm", "property": "Bader charges", "method": {"name": "r²SCAN, with Bader's analysis of the density", "program": "our DFT code", "known_error": "In our tests on over 100 crystals, our DFT code's and VASP's mean charges of an element differed by 0.01 e in the median, and by about 0.3 e at most, in perchlorates, where our DFT code's match a calculation with all the electrons."}, "notes": ["A Bader charge is not an oxidation state: in a salt it's usually smaller, and in an alloy it also counts how the atoms share the space.", "Our own script averages the atoms' charges, and gives any maximum of the density on a bond between two like atoms of a non-metal or metalloid to those atoms.", "Electrons between the atoms, as in an electride, count as an atom's unless the density has a maximum there.", "The values leave out spin–orbit coupling."], "values": {"mean_charges_e": {"Tl": 0.0, "Pb": 0.0}, "mean_basin_volumes_Å3": {"Tl": 30.1, "Pb": 31.6}}, "structure": {"cell": {"a": 11.878, "c": 3.863}, "sites": [["Tl", "8h", 0.3335, 0.3335, 0], ["Tl", "8i", 0.3338, 0, 0], ["Pb", "2a", 0, 0, 0]], "relaxed_in": "r²SCAN", "starting_structure": "a calculated one from the Alexandria database"}, "ground_state": {"method": "r²SCAN", "program": "our DFT code", "energy_above_hull_meV_per_atom": 11, "magnetic_order": "none"}, "run_times": {"this_property": ["Our DFT code, r²SCAN single point with Bader charges (9 atoms, 375 k-points): 23 s on 4 vCPUs (Intel Xeon)."]}}